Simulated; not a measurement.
{"formula": "Sr3RhZn2", "space_group": "Pnma", "property": "electric field gradients and quadrupole couplings", "method": {"name": "r²SCAN", "program": "dft", "known_error": "In our tests on 74 crystals, 83 quadrupole couplings of various elements lay typically 10% from the measured ones, and within 25% four times in five, though small ones can be far off."}, "notes": ["The gradients are for atoms at rest. Vzz is the tensor's principal value of largest size. A coupling is the size of eQVzz/h, for the isotope's tabulated quadrupole moment Q (Stone, IAEA, INDC(NDS)-0833, 2021). A site's number counts its element's sites in the structure's order."], "caution": "Some of these results are doubtful; see the notes after them.", "structure": {"cell": {"a": 12.685, "b": 4.385, "c": 13.005}, "sites": [["Sr", "4c", 0.0605, 0.25, 0.1269], ["Sr", "4c", 0.2161, 0.25, 0.7945], ["Sr", "4c", 0.3879, 0.25, 0.0504], ["Rh", "4c", 0.126, 0.25, 0.3673], ["Zn", "4c", 0.29, 0.25, 0.4799], ["Zn", "4c", 0.4631, 0.25, 0.817]], "relaxed_in": "r²SCAN", "starting_structure": "a calculated one from the Alexandria database"}, "values": {"sites": {"Sr1": {"Vzz_1e21_V_per_m2": -3.96, "asymmetry": 0.11, "isotope": "87Sr", "quadrupole_coupling_size_MHz": 29.2, "highest_NQR_line_MHz": 4.87}, "Sr2": {"Vzz_1e21_V_per_m2": 3.65, "asymmetry": 0.28, "isotope": "87Sr", "quadrupole_coupling_size_MHz": 26.9, "highest_NQR_line_MHz": 4.45}, "Sr3": {"Vzz_1e21_V_per_m2": 5.54, "asymmetry": 0.68, "isotope": "87Sr", "quadrupole_coupling_size_MHz": 40.8, "highest_NQR_line_MHz": 6.54}, "Rh": {"Vzz_1e21_V_per_m2": 3.58, "asymmetry": 0.36}, "Zn1": {"Vzz_1e21_V_per_m2": -6.85, "asymmetry": 0.41, "Vzz_axis": "towards a neighbouring Rh", "isotope": "67Zn", "quadrupole_coupling_size_MHz": 20.2, "highest_NQR_line_MHz": 5.87}, "Zn2": {"Vzz_1e21_V_per_m2": 6.33, "asymmetry": 0.91, "Vzz_axis": "at 90° to its shortest bond (to Rh)", "isotope": "67Zn", "quadrupole_coupling_size_MHz": 18.7, "highest_NQR_line_MHz": 5.01}}}, "ground_state": {"method": "r²SCAN", "program": "dft", "energy_above_hull_meV_per_atom": 3, "magnetic_order": "none"}, "notes_on_the_results": {"notes": ["At Sr1, Sr2, Sr3 and Rh, a coarser mesh of k-points may change the gradient by up to a quarter, or by 0.04 × 10²¹ V/m² where it is small.", "Where the asymmetry is near 1, Vzz's sign and axis say little."]}, "run_times": {"this_property": ["r²SCAN single point with electric field gradients, 2 runs (24 atoms): 31 s (126 k-points) and 55 s (264 k-points) on 16 vCPUs."]}}